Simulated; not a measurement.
{"formula": "KLiCdSe2", "space_group": "P3m1", "property": "refractive index and optical absorption", "method": {"name": "r²SCAN+rVV10 by independent particles, moved to HSE06's gap, without excitons, local fields, phonons or spin–orbit coupling", "program": "dft", "known_error": "In our tests on 54 crystals with direct gaps over 1.2 eV, it missed the refractive index measured below the gap by 3% on average, while Abbe numbers were about a quarter too high, and absorption near the edge was often only half the measured."}, "notes": ["The onsets share the error of HSE06's gap. In our tests on 150 semiconductors to which it gave 1 to 4 eV, HSE06 missed the measured gap by 0.3 eV on average, and was up to about 1 eV too narrow in ionic ones.", "The remaining notes are on the crystal's structure and ground state.", "The gap in r²SCAN+rVV10 is typically 20 to 30% too narrow, by our tests."], "caution": "Some of these results are doubtful; see the notes after them.", "structure": {"cell": {"a": 4.351, "c": 7.842}, "sites": [["K", "1a", 0, 0, 0], ["Li", "1b", "1/3", "2/3", 0.3405], ["Cd", "1c", "2/3", "1/3", 0.5937], ["Se", "1b", "1/3", "2/3", 0.7179], ["Se", "1c", "2/3", "1/3", 0.2623]], "relaxed_in": "r²SCAN+rVV10", "starting_structure": "a calculated one, made by putting other elements into a structure from the Materials Project or the Crystallography Open Database and relaxing it with the learned potential PET-OMat"}, "values": {"refractive_index_at_long_wavelengths": 2.19, "electronic_permittivity": 4.78, "refractive_index_at_589_nm": 2.39, "refractive_index_at_589_nm_by_polarisation": {"across c": 2.42, "along c": 2.35}, "birefringence_at_long_wavelengths": 0.016, "birefringence_at_589_nm": 0.072, "abbe_number": null, "onset_of_direct_absorption_at_1_per_μm_eV": 2.16, "onset_above_band_gap_eV": 0.06, "onset_of_direct_absorption_at_10_per_μm_eV": 3.35, "direct_absorption_at_589_nm_per_μm": 0.35, "efficiency_of_an_ideal_solar_cell_0.5_μm_thick_by_direct_absorption_percent": 17.9}, "ground_state": {"method": "r²SCAN+rVV10", "program": "dft", "energy_above_hull_meV_per_atom": 0, "magnetic_order": "none"}, "notes_on_the_results": {"notes": ["Every transition is moved up by 0.50 eV, which makes the least direct gap 2.10 eV, as in HSE06. That is also its band gap.", "The transition across r²SCAN+rVV10's least direct gap, at Γ, is allowed: its Kane energy 2|p|²/m is 2.80 eV, as a mean over polarisations (4.2 across c and 0.00 along c). That is summed over the 2 transitions within about 0.03 eV of the lowest.", "Some polarisation reaches 1 per μm at 2.13 eV, and at 2.43 eV all of them do, a spread of 0.30 eV. By axis, it is first reached at 2.13 eV across c and 2.43 eV along c.", "Up to 9 eV, the mean ε₂, smoothed by 0.1 eV, has peaks of 7.9 at 5.5 eV and 7.7 at 6.3 eV.", "Light of 589 nm lies above the direct gap, so the index there is the real part of a complex one, which we haven't tested and which can change fast with the wavelength. The mean index rises by 0.1175 from 656 to 486 nm, for an Abbe number of 11.9, which doesn't count, since the crystal absorbs at or near those wavelengths.", "Sunlight (AM1.5G) offers 12.5 mA/cm² above the band gap of 2.10 eV, of which a film 500 nm thick on a mirror, with no reflection at its front, absorbs 10.9. With only the radiative loss of a perfect absorber with that gap, a film's efficiency would be 17.9%.", "Spin–orbit coupling, which is left out, narrows the least direct gap by 0.14 eV, and may move the onsets by as much."]}, "run_times": {"this_property": ["HSE06 single point with band energies (5 atoms, 81 k-points, bands at 1 k-point): 17 s on 16 vCPUs (Intel Xeon).", "r²SCAN+rVV10 single point with independent-particle optics (5 atoms, 196 k-points, 56 bands, k·p interpolation between the k-points): 29 s on 4 vCPUs (Intel Xeon).", "r²SCAN+rVV10 single point with independent-particle optics (5 atoms, 196 k-points, 1 k-point for the optics, 10 empty bands): 19 s on 4 vCPUs (Intel Xeon).", "Together these used 7.7 vCPU-minutes."]}}